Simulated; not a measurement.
{"formula": "Y2AsO", "space_group": "Pmmn", "property": "optical response and colour of a metal", "method": {"name": "r²SCAN", "program": "dft", "known_error": "In our tests on 21 metals, its reflectance near 633 nm missed the measured one by 4 percentage points in the median, but by 19 to 28 in copper, TiN and AuAl₂, and in an earlier test by 38 in VN."}, "notes": ["The spectrum is that of independent particles, without local fields or spin–orbit coupling. The free electrons' damping isn't calculated, but taken as 0.1 eV. The transitions between bands are smeared by 0.1 eV, and their lifetimes, which would smooth peaks and dips, are left out.", "A reflectance is a flat surface's at normal incidence, and the colour is that of its mirror reflection in daylight. They and ε are means over polarisations. The film is free-standing and has that mean ε, and the sunlight is AM1.5G. The sphere is far smaller than the wavelength, and a value for a range is a mean over photon energy. The dip is the lowest clear local minimum from 390 to 750 nm, and its place is only rough.", "The lowest plasmon is taken as the first energy at which ε₁ rises through zero with an ε₂ under 2, or under 5 if that zero is sharp. The strongest peak of energy loss can lie far higher."], "values": {"unscreened_plasma_energy_of_free_electrons_eV": 2.23, "least_unscreened_plasma_energy_over_polarisations_eV": 0.25, "polarisation_of_plasmon_and_onset": "along b", "lowest_plasmon_eV": 0.82, "interband_onset_eV": 0.85, "width_of_clear_window_above_plasmon_eV": 0.03, "reflectance_percent": {"450 nm": 27, "550 nm": 27, "633 nm": 23, "650 nm": 23}, "permittivity_at_633_nm": {"ε1": 6.4, "ε2": 3.9}, "dip_in_reflectance": {"wavelength_nm": 720, "reflectance_percent": 23}, "interband_ε2": {"0.5 eV": 1.8, "0.75 eV": 1.6, "1 eV": 6.7, "1.25 eV": 13, "1.5 eV": 6.0, "2 eV": 3.9, "3 eV": 4.9, "5 eV": 7.4}, "colour_CIELAB": {"L*": 58, "a*": -5, "b*": -1, "C*": 5}, "sunlight_absorbed_by_an_opaque_piece_percent": 68, "daylight_through_a_10_nm_film_percent": 57, "width_of_hyperbolic_range_eV": 0.48, "absorption_of_a_small_sphere_in_water_um2_per_um3": {"400 to 700 nm": 10, "700 to 1350 nm": 8.4}, "mean_interband_ε2_from_800_to_2500_nm": 6.4}, "structure": {"origin_choice": 2, "cell": {"a": 3.858, "b": 4.171, "c": 10.424}, "sites": [["Y", "2a", 0.25, 0.25, 0.106], ["Y", "2b", 0.25, 0.75, 0.4026], ["As", "2a", 0.25, 0.25, 0.8239], ["O", "2a", 0.25, 0.25, 0.4822]], "relaxed_in": "r²SCAN", "starting_structure": "a calculated one from the Alexandria database"}, "ground_state": {"method": "r²SCAN", "program": "dft", "energy_above_hull_meV_per_atom": 44, "magnetic_order": "none"}, "notes_on_the_results": {"notes": ["The free electrons' plasma energy is 2.23 eV (2.1 along a, 3.3 along b and 0.3 along c). The plasmon is given for light polarised along b, where the crystal conducts best. With the transitions between bands, the lowest plasmon lies at 0.82 eV, where that polarisation's ε₁ rises through zero and ε₂, with the free electrons' part, is 2.5. With such a loss a zero counts only if its width is under a fifth of its energy, and this one's width is 0.09 eV, which depends on the assumed damping. By axis, the lowest plasmons are: 0.53 eV along a, 0.82 eV along b and none under 8 eV (a zero at 5.50 eV is too damped) along c.", "Up to 8 eV, the mean ε₂ of the transitions between bands has local peaks of 13 at 1.2 eV and 8.3 at 4.6 eV. For light polarised along b, the ε₂ of the transitions between bands first reaches 1 at 0.85 eV. It stays under 1 from the plasmon up to 0.85 eV, which is a clear window of 0.03 eV, less than the transitions are smeared by.", "At 633 nm, by axis, ε is 6.0 + 5.3i along a, 3.5 + 3.0i along b and 9.6 + 3.5i along c. Depending on the polarisation, it reflects 26% along a, 16% along b and 28% along c, a contrast of 12 points.", "Between 0.5 and 5 eV, a small sphere of it in water absorbs with its most prominent peak at 1.55 eV, where its cross-section for each volume is 18 μm² per μm³ and ε is −2.4 + 4.2i for the polarisation that absorbs most. By 5 eV that cross-section has risen further, to 44. The sphere's plasmon needs ε₁ near −3.5 and a small ε₂.", "From 0.3 eV, the lowest energy that is looked at, to 0.78 eV the crystal is hyperbolic: ε₁ is negative for one polarisation and positive for another, and in both larger in size than ε₂. The loss matters least at 0.64 eV, where ε is 5.3 + 1.6i along a, −12 + 4.0i along b and 12 + 4.8i along c. Its upper end is set by the negative ε₁, and just beyond it ε is −2.0 + 2.4i along b."]}, "run_times": {"this_property": ["r²SCAN single point with independent-particle optics (8 atoms, 336 k-points, 168-point k-mesh for the optics, 113 bands, k·p interpolation between the k-points): 64 s on 4 vCPUs (AMD EPYC)."]}}